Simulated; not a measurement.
{"formula": "CaSn2F6", "space_group": "C2/c", "property": "spin–orbit splittings at the band edges", "method": {"name": "r²SCAN with spin–orbit coupling", "program": "dft", "known_error": "In our tests on 11 semiconductors with no atom heavier than tellurium, r²SCAN's split-off energies were typically 5% under the measured ones (in Carrier and Wei, arXiv:cond-mat/0403409), while its gaps are usually too narrow, and its spin splittings have had only one test against measurement (Sakano et al., arXiv:1205.3005)."}, "notes": ["The bands, and so the gap, were made self-consistent with spin–orbit coupling, with no atom moved.", "The crystal has an inversion, which with time reversal keeps every level twofold, so no band's spins are split.", "Coordinates of k are in the reciprocal axes of the conventional cell.", "The remaining notes are on the crystal's structure and ground state.", "The gap of a halide in r²SCAN is typically 25 to 35% too narrow, by our tests."], "caution": "The crystal's structure or ground state is in some doubt; see the notes after the results.", "values": {"r²SCAN_gap_without_the_coupling_eV": 3.94, "r²SCAN_gap_with_the_coupling_eV": 3.92, "valence_top_at": "Γ", "conduction_bottom_at": "near k = (0.08, 0, 0.25)", "valence_spin_splitting_meV": 0, "valence_spin_splitting_coefficient_α_eV_Å": 0, "conduction_spin_splitting_meV": 0, "conduction_spin_splitting_coefficient_α_eV_Å": 0}, "structure": {"cell": {"a": 9.587, "b": 11.354, "c": 5.371, "beta": 103.36}, "sites": [["Ca", "4e", 0, 0.1214, 0.25], ["Sn", "8f", 0.1748, 0.3874, 0.1033], ["F", "8f", 0.1269, 0.3025, 0.414], ["F", "8f", 0.1357, 0.1971, 0.981], ["F", "8f", 0.1401, 0.0408, 0.6178]], "relaxed_in": "r²SCAN", "starting_structure": "a calculated one from the Alexandria database"}, "ground_state": {"method": "r²SCAN", "program": "dft", "energy_above_hull_meV_per_atom": 47, "magnetic_order": "none"}, "notes_on_the_results": {"notes": ["Without the coupling, neither edge is a threefold level that lies clear of the other bands, so no split-off energy is given.", "The remaining notes are on the crystal's structure and ground state.", "The crystal lies 47 meV per atom above another structure of this formula, a measured one (COD 1526708) in space group P-1."]}, "run_times": {"this_property": ["r²SCAN+SOC single point with band energies (18 atoms, 36 k-points, with a search for the band edges over many further k-points): 10 s on 16 vCPUs (AMD EPYC)."]}}